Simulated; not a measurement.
{"formula": "Li4Y3VO8", "space_group": "C2", "property": "Bader charges", "method": {"name": "r²SCAN+U (U = 1 eV on V), with Bader's analysis of the density", "program": "our DFT code", "known_error": "In our tests on over 100 crystals, our DFT code's and VASP's mean charges of an element differed by 0.01 e in the median, and by about 0.3 e at most, in perchlorates, where our DFT code's match a calculation with all the electrons."}, "notes": ["Sites are numbered by element in the order of the structure's list, and are given only where an element's atoms differ by 0.05 e or more.", "A Bader charge is not an oxidation state: in a salt it's usually smaller, and in an alloy it also counts how the atoms share the space.", "Our own script averages the atoms' charges, and gives any maximum of the density on a bond between two like atoms of a non-metal or metalloid to those atoms.", "The remaining notes are on the crystal's structure and ground state.", "In our tests on oxides, the gap in r²SCAN with a U missed measured ones by 0.5 eV on average, and was about as often too wide as too narrow.", "r²SCAN+U can choose the wrong magnetic order, or give one to a crystal that really has none.", "With a U, an order of the d orbitals can distort a crystal far more than it really does."], "values": {"mean_charges_e": {"Li": 0.9, "Y": 2.16, "V": 1.94, "O": -1.5}, "charges_of_unlike_sites_e": {"O1": -1.52, "O2": -1.49, "O3": -1.47, "O4": -1.53}, "mean_basin_volumes_Å3": {"Li": 3.4, "Y": 12.1, "V": 8.3, "O": 16.1}}, "structure": {"cell": {"a": 9.931, "b": 6.136, "c": 6.152, "beta": 91.8}, "sites": [["Li", "2a", 0, 0, 0], ["Li", "2b", 0, 0.5148, 0.5], ["Li", "4c", 0.209, 0.2263, 0.773], ["Y", "2a", 0, 0.5126, 0], ["Y", "4c", 0.2486, 0.2454, 0.2627], ["V", "2b", 0, 0.0038, 0.5], ["O", "4c", 0.0115, 0.2428, 0.2567], ["O", "4c", 0.0197, 0.7576, 0.7342], ["O", "4c", 0.2048, 0.0206, 0.5227], ["O", "4c", 0.2262, 0.4906, 0.9928]], "relaxed_in": "r²SCAN+U (U = 1 eV on V)", "starting_structure": "a calculated one from the Materials Project"}, "ground_state": {"method": "r²SCAN+U", "program": "our DFT code", "energy_above_hull_meV_per_atom": 64, "magnetic_order": "antiferromagnetic"}, "notes_on_the_results": {"notes": ["The remaining notes are on the crystal's structure and ground state.", "The crystal's relaxation began in space group C222 with 16 atoms in the primitive cell, and didn't keep that symmetry.", "Another structure of this formula, one from the Materials Project in space group P1, lies 5 meV per atom below the crystal."]}, "run_times": {"this_property": ["Our DFT code, r²SCAN+U single point with Bader charges (32 atoms, 120 k-points, spin-polarised): 4.5 min on 16 vCPUs (Intel Xeon)."]}}